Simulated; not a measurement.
{"formula": "TlSbS2", "space_group": "P-1", "property": "orbital make-up of the electronic states", "method": {"name": "r²SCAN+rVV10, with Löwdin's projections of the states", "program": "our DFT code", "known_error": "In our tests on 61 crystals, our DFT code and VASP agreed within 0.05 eV on a centre and 1 point on a share nine times in ten, but another choice of orbitals often changes a share by 10 to 60% of itself, and typically moves a centre by 0.1 eV, or by 0.3 for an early metal's d and 0.7 for a metal's p."}, "notes": ["Our DFT code projects the states on free atoms' orbitals, made orthogonal by Löwdin's method, and our own script averages over energy, so counts and shares are approximate.", "A shell's centre is the mean energy of the middle 80% of its filled states, over all its element's atoms, and its marks are the means around their 10% and 90% points. Its count includes its share of the bonds, so a formally empty shell has one too.", "Energies are from the valence-band top, and states are counted down to −17 eV. A shell may have gaps between its marks, so its centre is a mean and needn't be a level. Weight in a distant band can pull a mark far out, and the centre too.", "The shares of the highest filled and the lowest empty state are means over any states that are degenerate with them. Those within 0.3 eV can differ, since a flatter band nearby can outweigh that state.", "The rest of the states lies in shells that aren't named, such as most elements' outer s, or in no orbital, as between the atoms.", "These states are calculated without spin–orbit coupling, which would split Sb 5p and Tl 6p.", "The remaining notes are on the crystal's structure and ground state.", "The gap in r²SCAN+rVV10 is typically 20 to 30% too narrow, by our tests."], "structure": {"cell": {"a": 6.148, "b": 6.319, "c": 11.78, "alpha": 101.37, "beta": 97.6, "gamma": 104.03}, "sites": [["Tl", "2i", 0.0606, 0.3087, 0.1613], ["Tl", "2i", 0.3987, 0.7169, 0.5841], ["Sb", "2i", 0.095, 0.2168, 0.6556], ["Sb", "2i", 0.468, 0.7854, 0.0939], ["S", "2i", 0.0877, 0.1824, 0.4058], ["S", "2i", 0.1271, 0.2134, 0.8803], ["S", "2i", 0.4863, 0.8125, 0.8613], ["S", "2i", 0.499, 0.7795, 0.3251]], "relaxed_in": "r²SCAN+rVV10", "starting_structure": "a measured one from the Crystallography Open Database"}, "values": {"filled_shells": {"Tl 6s": {"electrons_per_atom": 1.9, "centre_eV": -4.06, "lower_mark_eV": -5.9, "upper_mark_eV": -0.7}, "Tl 6p": {"electrons_per_atom": 1.0, "centre_eV": null, "lower_mark_eV": null, "upper_mark_eV": -1.0}, "Sb 5s": {"electrons_per_atom": 1.8, "centre_eV": -8.37, "lower_mark_eV": -13.7, "upper_mark_eV": -1.6}, "Sb 5p": {"electrons_per_atom": 2.4, "centre_eV": null, "lower_mark_eV": null, "upper_mark_eV": -1.3}, "S 3p": {"electrons_per_atom": 4.6, "centre_eV": -2.39, "lower_mark_eV": -5.7, "upper_mark_eV": -0.6}}, "shares_within_0.3_eV_of_the_valence_band_top_percent": {"S 3p": 66, "Tl 6s": 18, "Sb 5s": 6, "Sb 5p": 5, "Tl 6p": 4, "the rest": 2}, "shares_within_0.3_eV_of_the_conduction_band_bottom_percent": {"Sb 5p": 43, "S 3p": 20, "Tl 6p": 17, "Sb 5s": 5, "Tl 6s": 1, "the rest": 13}, "shares_of_the_highest_filled_state_percent": {"S 3p": 66, "Tl 6s": 22, "Sb 5s": 5, "Sb 5p": 3, "Tl 6p": 2, "the rest": 2}, "shares_of_the_lowest_empty_state_percent": {"Sb 5p": 47, "S 3p": 22, "Tl 6p": 13, "Sb 5s": 5, "the rest": 12}}, "ground_state": {"method": "r²SCAN+rVV10", "program": "our DFT code", "energy_above_hull_meV_per_atom": 0, "magnetic_order": "none"}, "notes_on_the_results": {"notes": ["Part of Tl 6p lies far down, among the s bands, which pull its lower mark down to −13.2 eV, and can pull its centre too, which comes out at −4.54 eV, so neither is given as a value.", "Part of Sb 5p lies far down, among the s bands, which pull its lower mark down to −11.9 eV, and can pull its centre too, which comes out at −4.20 eV, so neither is given as a value."]}, "run_times": {"this_property": ["Our DFT code, r²SCAN+rVV10 single point with density of states (16 atoms, 75 k-points, 500-point k-mesh for the density of states): 70 s on 16 vCPUs (AMD EPYC)."]}}